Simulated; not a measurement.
{"property": "hyperfine couplings of a paramagnetic defect, as ESR and ENDOR would see them", "host": "4H-SiC", "formula": "SiC", "defect": "vanadium (V, which isn't a vacancy) on a site of Si next to an interstitial H", "symbol": "V_Si–H_i", "charge": 1, "spin_S": "1/2", "lies_on": "the quasi-cubic site of Si", "method": "Every coupling is calculated by DFT, and not measured, in the plane-wave PAW program VASP 6.6.1 (a patched build), with the tensors as in Szász, Hornos, Marsman and Gali (Phys. Rev. B 88, 075202). Each is under its method's name: the screened hybrid HSE06; DD-PBE0, an unscreened hybrid with a share of 1/ε∞ = 0.151 of exact exchange (with ε∞ from r²SCAN in our DFT code); the meta-GGA r²SCAN; or the GGA PBEsol. With less exact exchange a trapped carrier tends to spread further. The cell has 160 sites, on r²SCAN's lattice from our DFT code, with the Γ point alone, a cutoff of 400 eV and the PAW files C, H, Si_GW and V_pv. The starting structure and the spin came from an earlier search over sites, shapes and spins, in r²SCAN and HSE06 in our DFT code. That state was first relaxed more tightly in HSE06 in that program. HSE06 relaxed it at that spin, aiming at forces under 0.05 eV/Å. Each method was then made self-consistent at that one structure and spin, from HSE06's orbitals. To show the one k-point's error, which is probably smaller in the hybrids, PBEsol was also run on a 2×2×2 Monkhorst–Pack mesh. The contact term includes VASP's perturbative term for the core's polarisation at C and V, which VASP finds with a GGA's potential in every method. It leaves out the frozen core's polarisation at Si. The calculation is scalar-relativistic, with no spin–orbit coupling, and so has no g shift and no orbital term. It has no vibrations either. Nuclear spins, moments and abundances are from EasySpin's table, after Stone (IAEA INDC(NDS)-0658 and 0650). For V the quadrupole moment is from Stone's later table (INDC(NDS)-0833).", "lab_check": "For transition-metal guests' own nuclei, the method missed its check against 28 measured couplings: HSE06's median error in a coupling's size was 39%, with 8 within 30%. DD-PBE0's was 39%, r²SCAN's 51% and PBEsol's 48%. Even the 16 d³ and d⁵ ions of V to Fe, which have little orbital moment, were all too small in size in HSE06, by 30 to 57%. The 5 d⁷ and d⁸ ions of Co, Ni and Cu, whose orbital term is left out, were all too large, by 15 to 216%. For nuclei other than transition-metal guests' own, the method passed its check against 73 measured couplings of 45 centres: HSE06's median error in a coupling's size was 7%, with 65 within 30%. DD-PBE0's was 7%, r²SCAN's 10% and PBEsol's 19%. HSE06's median error in 16 measured quadrupole couplings' sizes was 8%, and 58 of 71 centres had the point group of their source's model. Signs weren't checked, and many of the measured values were read from abstracts or from others' tables. Another 8 measured centres have no finished calculation.", "known_error": "In tests in HSE06 on a few centres, the largest coupling of the atom with the most spin changed by up to 7% in a cell twice as large (5 centres, in SiC, AlN, Si₃N₄ and HfO₂), by up to 3% with a higher cutoff and finer grids (9 centres), and by under 1% when relaxed further (10). In the first two of those tests, weaker couplings changed by up to 11% and 6%. All of those were at the Γ point. For five more centres in smaller cells of InGaZnO₄, In₂O₃ and ZnO, three of them at a mean-value point, the higher cutoff and finer grids changed none by over 4%. In narrower gaps the spin reaches further, and the errors are larger: for Se⁺ in Si, in PBEsol, 512 sites on a mesh changed the nearest Si's coupling by about 20%, and a weaker one by over a factor of two. Each PAW file was tested on a few small radicals or free ions, against all-electron X2C in PySCF in the same functional, with the coupling's operator by our own code. Each isotope below has VASP's error in a for the worst test with s-like spin, and for the worst with pure p or d spin, whose a comes from polarisation alone, where there was such a test. Those errors are percentages of the all-electron HSE06 value, and a positive one lies on the side away from zero. With p or d spin, much of r²SCAN's and PBEsol's difference from HSE06 in a is this error in the core's treatment, so b and the atoms' spins compare the functionals more fairly. The field gradients weren't tested in that way. Quadrupole couplings of B, Zn, Ga, Ge and In may be somewhat off. Searching 61 defects again, with three times the random moves, found a lower state at 7 of their 183 stable charges (4%).", "definitions": "Couplings are for H = S·A·I, with the state's whole spin S, and include the sign of the isotope's magnetic moment. The isotropic part a is the contact term. The axial part b is half of the dipolar principal value of largest size, so an axial tensor has a + 2b along its axis and a − b across it. At g = 2, 28.0 MHz splits a line by 1 mT. Vzz is the electric field gradient's principal value of largest size, and η is |Vxx − Vyy|/|Vzz|. In the methods other than HSE06, b and Vzz are from the principal values whose axes lie nearest to HSE06's. An atom's spin is the net spin, in electrons, of all the space that is nearer to it than to any other atom, so a vacancy's is shared among its neighbours. The parts by angular momentum are those within its PAW sphere, which misses much of a diffuse orbital and can take in some of a neighbour's. Places are in Å from the defect's middle. They and the axes are in the Cartesian frame of the primitive cell below. A small v is a vacancy.", "notes": ["Spin lies in the d shell of V. Except in high-spin d⁵ and octahedral d³, the missing orbital term can change its couplings by up to a factor of three, or even their sign."], "structure_in_HSE06": {"in_words": "One H lies between the sites, with 1 C at 1.09 Å. One V lies 0.82 Å from a 4-fold site of Si, with 1 H at 1.85 Å, 4 C at 1.89 to 2.19 Å and 3 Si at 2.56 to 2.63 Å. Those two atoms are 1.85 Å apart.", "atoms_as_element_x_y_z_spin": ["H 0.17 0.10 0.90 0.02", "V -0.17 -0.10 -0.90 0.95", "C -0.09 -0.04 1.95 0.00", "C -0.11 -1.99 -0.76 -0.03", "C -1.78 0.91 -0.77 -0.03", "C 1.54 0.90 -0.78 0.02", "C -0.11 -0.05 -3.10 0.02", "Si 1.46 -0.96 2.48 0.00", "Si -0.11 1.76 2.48 0.00", "Si -0.11 -1.95 -2.66 0.00", "Si -1.76 0.90 -2.66 0.00", "Si -1.67 -0.95 2.43 0.00", "Si 1.53 0.90 -2.63 0.02"]}, "spin_on_all_atoms_by_element": {"HSE06": {"C": 0.0, "H": 0.02, "Si": 0.03, "V": 0.95}, "DD-PBE0": {"C": 0.03, "H": 0.03, "Si": 0.04, "V": 0.9}, "r²SCAN": {"C": 0.03, "H": 0.03, "Si": 0.05, "V": 0.9}, "PBEsol": {"C": 0.09, "H": 0.03, "Si": 0.08, "V": 0.8}, "PBEsol on the mesh": {"C": 0.09, "H": 0.03, "Si": 0.08, "V": 0.81}}, "isotopes": {"⁵¹V": {"I": "7/2", "γ/2π_MHz/T": 11.213, "Q_barn": -0.052, "natural_abundance_percent": 99.75, "tests_on_radicals": {"with pure d spin": {"all_electron_a_in_HSE06_MHz": -278, "VASP's_error_percent": {"HSE06": 1, "PBEsol": 5}}}}, "¹H": {"I": "1/2", "γ/2π_MHz/T": 42.577, "natural_abundance_percent": 99.9885, "tests_on_radicals": {"with s-like spin": {"all_electron_a_in_HSE06_MHz": 1440, "VASP's_error_percent": {"HSE06": 0, "r²SCAN": 1, "PBEsol": 0}}}}, "²⁹Si": {"I": "1/2", "γ/2π_MHz/T": -8.465, "natural_abundance_percent": 4.6832, "tests_on_radicals": {"with s-like spin": {"all_electron_a_in_HSE06_MHz": -416, "VASP's_error_percent": {"HSE06": 1, "r²SCAN": -5, "PBEsol": 2}}, "with pure p spin": {"all_electron_a_in_HSE06_MHz": -145, "VASP's_error_percent": {"HSE06": 3, "r²SCAN": -15, "PBEsol": 8}}, "VASP's_error_in_b_in_HSE06_percent": -1}}, "¹³C": {"I": "1/2", "γ/2π_MHz/T": 10.708, "natural_abundance_percent": 1.07, "tests_on_radicals": {"with s-like spin": {"all_electron_a_in_HSE06_MHz": 288, "VASP's_error_percent": {"HSE06": 1, "r²SCAN": 9, "PBEsol": 5}}, "with pure p spin": {"all_electron_a_in_HSE06_MHz": 83.2, "VASP's_error_percent": {"HSE06": 5, "r²SCAN": 40, "PBEsol": 19}}, "VASP's_error_in_b_in_HSE06_percent": 3}}}, "about_the_shells": "No symmetry was imposed on the runs. The approximate point group has those of the crystal's operations that keep the nearby atoms within 0.07 Å (0.2 Å in a flexible network, if its bonds match), and the main spins and their couplings within 15%, in HSE06 or on a mesh if one was run. Spins and tensors are averaged over it, since the supercell and its k-point often have less symmetry than the defect. Where they split like nuclei by more than that, the group found is too low. A shell is the nuclei of one element that lie about as far from the defect's middle and whose principal values match within about 5% of the largest, by symmetry or by chance. Its values are their mean, and its place, neighbours and axis are those of one of them. Only the defect's own atoms, those with the most spin and the most strongly coupled are given, and none that lies nearly as close to the defect's image in the next cell. The values are for one frozen structure, whose spin can be gathered on fewer atoms than ESR finds. A real centre that hops or tunnels between like distortions shows their average, and one on another of the host's sites may differ.", "approximate_point_group": "Cs", "shells": [{"nucleus": "⁵¹V", "count": 1, "role": "the defect's own and the one with the most spin in HSE06", "place_Å": "-0.17 -0.10 -0.90", "neighbours": "1 H at 1.85 Å, 4 C at 1.89 to 2.19 Å and 3 Si at 2.56 to 2.63 Å", "spin_on_each_atom": {"HSE06": 0.947, "DD-PBE0": 0.899, "r²SCAN": 0.895, "PBEsol": 0.803, "PBEsol on the mesh": 0.805}, "spin_in_its_sphere_in_HSE06": {"s": 0.007, "p": 0.001, "d": 0.938}, "isotropic_a_MHz": {"HSE06": -113, "DD-PBE0": -102, "PBEsol": -87.1, "PBEsol on the mesh": -89.1}, "core's_part_of_a_in_HSE06_MHz": -235, "axial_b_MHz": {"HSE06": -87.2, "DD-PBE0": -83.3, "r²SCAN": -76.3, "PBEsol": -73.4, "PBEsol on the mesh": -72.5}, "principal_values_in_HSE06_MHz": [-287, -69.0, 18.2], "axis_of_b_in_HSE06": "-0.50 0.87 0.00", "quadrupole_coupling_eQVzz/h_MHz": {"HSE06": -9.58, "DD-PBE0": -9.83, "r²SCAN": -9.75, "PBEsol": -10.3, "PBEsol on the mesh": -10.2}, "η_in_HSE06": 0.87}, {"nucleus": "¹H", "count": 1, "role": "the defect's own", "place_Å": "0.17 0.10 0.90", "from_the_nearest_atom_with_the_most_spin_Å": 1.85, "neighbours": "1 C at 1.09 Å and 1 V at 1.85 Å", "spin_on_each_atom": {"HSE06": 0.023, "DD-PBE0": 0.025, "r²SCAN": 0.026, "PBEsol": 0.03, "PBEsol on the mesh": 0.029}, "spin_in_its_sphere_in_HSE06": {"s": -0.002, "p": 0.001}, "isotropic_a_MHz": {"HSE06": -6.68, "DD-PBE0": -6.09, "r²SCAN": -4.96, "PBEsol": -4.13, "PBEsol on the mesh": -4.08}, "axial_b_MHz": {"HSE06": 13.1, "DD-PBE0": 12.7, "r²SCAN": 12.8, "PBEsol": 11.6, "PBEsol on the mesh": 11.5}, "principal_values_in_HSE06_MHz": [-20.7, 19.5, -18.8], "axis_of_b_in_HSE06": "0.16 0.09 0.98"}, {"nucleus": "²⁹Si", "count": 1, "place_Å": "1.53 0.90 -2.63", "from_the_nearest_atom_with_the_most_spin_Å": 2.63, "neighbours": "4 C at 1.85 to 1.95 Å and 1 V at 2.63 Å", "spin_on_each_atom": {"HSE06": 0.016, "DD-PBE0": 0.018, "r²SCAN": 0.018, "PBEsol": 0.025, "PBEsol on the mesh": 0.025}, "spin_in_its_sphere_in_HSE06": {"s": 0.004, "p": -0.001, "d": 0.008}, "isotropic_a_MHz": {"HSE06": -35.5, "DD-PBE0": -37.5, "r²SCAN": -34.6, "PBEsol": -42.8, "PBEsol on the mesh": -39.4}, "axial_b_MHz": {"HSE06": -1.14, "DD-PBE0": -1.17, "r²SCAN": -1.38, "PBEsol": -1.19, "PBEsol on the mesh": -1.13}, "principal_values_in_HSE06_MHz": [-37.8, -34.8, -34.0], "axis_of_b_in_HSE06": "0.13 0.08 0.99"}, {"nucleus": "¹³C", "count": 2, "place_Å": "-0.11 -1.99 -0.76", "from_the_nearest_atom_with_the_most_spin_Å": 1.89, "neighbours": "3 Si at 1.87 to 1.90 Å and 1 V at 1.89 Å", "spin_on_each_atom": {"HSE06": -0.028, "DD-PBE0": -0.02, "r²SCAN": -0.024, "PBEsol": -0.008, "PBEsol on the mesh": -0.008}, "spin_in_its_sphere_in_HSE06": {"s": -0.003, "p": -0.022}, "isotropic_a_MHz": {"HSE06": -15.8, "DD-PBE0": -13.3, "r²SCAN": -15.2, "PBEsol": -10.6, "PBEsol on the mesh": -10.8}, "core's_part_of_a_in_HSE06_MHz": 4.29, "axial_b_MHz": {"HSE06": 1.44, "DD-PBE0": 1.22, "r²SCAN": 1.34, "PBEsol": 0.99, "PBEsol on the mesh": 0.91}, "principal_values_in_HSE06_MHz": [-18.7, -15.9, -12.9]}, {"nucleus": "¹³C", "count": 1, "place_Å": "1.54 0.90 -0.78", "from_the_nearest_atom_with_the_most_spin_Å": 1.98, "neighbours": "3 Si at 1.86 Å and 1 V at 1.98 Å", "spin_on_each_atom": {"HSE06": 0.023, "DD-PBE0": 0.029, "r²SCAN": 0.034, "PBEsol": 0.039, "PBEsol on the mesh": 0.037}, "spin_in_its_sphere_in_HSE06": {"s": -0.002, "p": 0.005}, "isotropic_a_MHz": {"HSE06": -12.3, "DD-PBE0": -11.1, "r²SCAN": -6.05, "PBEsol": -9.71, "PBEsol on the mesh": -9.9}, "core's_part_of_a_in_HSE06_MHz": -1.51, "axial_b_MHz": {"HSE06": 4.03, "DD-PBE0": 4.19, "r²SCAN": 4.14, "PBEsol": 4.6, "PBEsol on the mesh": 4.46}, "principal_values_in_HSE06_MHz": [-17.4, -15.3, -4.26], "axis_of_b_in_HSE06": "-0.18 -0.10 0.98"}, {"nucleus": "¹³C", "count": 2, "place_Å": "1.44 2.64 -3.26", "from_the_nearest_atom_with_the_most_spin_Å": 3.95, "neighbours": "4 Si at 1.85 to 1.89 Å", "spin_on_each_atom": {"HSE06": 0.009, "DD-PBE0": 0.01, "r²SCAN": 0.011, "PBEsol": 0.012, "PBEsol on the mesh": 0.012}, "spin_in_its_sphere_in_HSE06": {"s": 0.001, "p": 0.005}, "isotropic_a_MHz": {"HSE06": 8.01, "DD-PBE0": 8.86, "r²SCAN": 10.5, "PBEsol": 11.4, "PBEsol on the mesh": 10.3}, "core's_part_of_a_in_HSE06_MHz": -0.81, "axial_b_MHz": {"HSE06": 1.14, "DD-PBE0": 1.21, "r²SCAN": 1.26, "PBEsol": 1.33, "PBEsol on the mesh": 1.34}, "principal_values_in_HSE06_MHz": [10.3, 6.94, 6.8], "axis_of_b_in_HSE06": "0.07 0.86 -0.51"}, {"nucleus": "¹³C", "count": 1, "place_Å": "-0.11 -0.05 -3.10", "from_the_nearest_atom_with_the_most_spin_Å": 2.19, "neighbours": "4 Si at 1.95 to 2.00 Å and 1 V at 2.19 Å", "spin_on_each_atom": {"HSE06": 0.02, "DD-PBE0": 0.023, "r²SCAN": 0.026, "PBEsol": 0.029, "PBEsol on the mesh": 0.03}, "spin_in_its_sphere_in_HSE06": {"s": -0.001, "p": 0.007}, "isotropic_a_MHz": {"HSE06": -5.21, "DD-PBE0": -4.95, "r²SCAN": -1.05, "PBEsol": -5.16, "PBEsol on the mesh": -5.12}, "core's_part_of_a_in_HSE06_MHz": -1.83, "axial_b_MHz": {"HSE06": 2.77, "DD-PBE0": 2.88, "r²SCAN": 2.94, "PBEsol": 3.05, "PBEsol on the mesh": 3.05}, "principal_values_in_HSE06_MHz": [-10.1, -5.88, 0.32], "axis_of_b_in_HSE06": "0.87 0.50 0.00"}, {"nucleus": "²⁹Si", "count": 2, "place_Å": "-1.68 -2.75 -0.08", "from_the_nearest_atom_with_the_most_spin_Å": 3.16, "neighbours": "4 C at 1.87 to 1.88 Å", "spin_on_each_atom": {"HSE06": 0.0, "DD-PBE0": 0.001, "r²SCAN": 0.001, "PBEsol": 0.002, "PBEsol on the mesh": 0.002}, "spin_in_its_sphere_in_HSE06": {"s": 0.001, "d": -0.001}, "isotropic_a_MHz": {"HSE06": -8.22, "DD-PBE0": -7.61, "r²SCAN": -8.32, "PBEsol": -6.5, "PBEsol on the mesh": -5.99}, "axial_b_MHz": {"HSE06": -0.43, "DD-PBE0": -0.37, "r²SCAN": -0.35, "PBEsol": -0.28, "PBEsol on the mesh": -0.27}, "principal_values_in_HSE06_MHz": [-9.08, -7.88, -7.69], "axis_of_b_in_HSE06": "0.59 0.78 -0.20"}], "agreement_between_methods": {"about": "Each is against HSE06. The overlap is 1 − Σ|s − s′|/Σ(|s| + |s′|) over all atoms, and is 1 where their spins are the same. The counts and the mean are over the shells above that have a principal value of 5 MHz or more in HSE06, and the mean is of the changes' sizes, in the principal value whose axis lies nearest to that of HSE06's largest.", "DD-PBE0": {"overlap_of_the_atoms'_spins": 0.96, "shells_with_the_same_sign_of_a": "8 of 8", "same_strongest_shell": true, "mean_change_in_the_largest_principal_value_percent": 7}, "r²SCAN": {"overlap_of_the_atoms'_spins": 0.95, "shells_with_the_same_sign_of_a": "8 of 8", "same_strongest_shell": true, "mean_change_in_the_largest_principal_value_percent": 18}, "PBEsol": {"overlap_of_the_atoms'_spins": 0.87, "shells_with_the_same_sign_of_a": "8 of 8", "same_strongest_shell": true, "mean_change_in_the_largest_principal_value_percent": 20}}, "host_crystal": {"space_group": "P6_3mc", "primitive_cell_Å": ["3.0779 0.0000 0.0000", "-1.5390 2.6655 0.0000", "0.0000 0.0000 10.0772"], "supercell_matrix": [[0, 4, 0], [2, -1, -1], [-5, -2, 0]], "nearest_image_Å": 12.3}, "run_times": ["a rough start in PBEsol or PBEsol+U, an HSE06 relaxation, and the couplings in HSE06 and then in the three other methods, and in PBEsol on a mesh, in VASP (161 atoms): 5,624 s on 16 vCPUs (Intel Xeon)."]}